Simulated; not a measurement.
{"reaction": "SiH2(NMe2)2 + HF → SiHF(NMe2)2 + H2", "what": "Exchange of H in bis(dimethylamino)silane with HF, in the gas", "ligands": {"NMe2": "dimethylamido"}, "about": "Each species is calculated as one uncharged molecule in vacuum, in its lowest form found, whatever its form in a real solid, liquid or vapour. Molecules are chosen to fill series, and some have never been made.", "series": ["Exchange of H in SiH2Z2 with HF, in the gas", "Exchange of H in SiH2(NMe2)2 with a co-reactant, in the gas"], "method": {"program": "The DFT code, in Gaussian basis sets, with all electrons and scalar relativity (X2C).", "structures": "Shapes, conformers and spins were searched with the learned potential OrbMol-v2. The lowest few of each spin were then relaxed in PBE0-D3(BJ), which also gave the harmonic vibrations. That used x2c-TZVPPall on C and H, and the energies' basis on other atoms.", "energies": "Single points on those structures, each with a search for lower electronic states, in x2c-TZVPPall (quadruple zeta from K on) with added diffuse functions, and with no counterpoise correction. Open shells are unrestricted, and so is a singlet where that lowers it. Each species has the spin that is lowest in ωB97M-V, which is the main method. ωB97M(2) is a double hybrid.", "CCSD(T)": "On restricted Hartree–Fock orbitals, in x2c-TZVPPall, plus MP2's change on going to x2c-QZVPPall with added diffuse functions. Hf to Hg instead have cc-pwCVTZ-PP and cc-pwCVQZ-PP, with core potentials. The valence is correlated, with any shells just under it, and the rest is frozen. It isn't extrapolated to a complete basis.", "thermal_terms": "An ideal gas at 1 bar, of rigid rotors with PBE0-D3(BJ)'s unscaled harmonic vibrations. The entropy of modes under about 100 cm⁻¹ is damped by Grimme's formula. Only one conformer counts, so entropies and free energies of floppy molecules are rough. All the methods share these terms, and the spin–orbit shift.", "charges_and_bond_orders": "Intrinsic charges and spin populations come from the DFT code's own form of intrinsic atomic orbitals, and bond orders are Wiberg–Mayer indices in similar orbitals.", "spin_orbit_coupling": "Only degenerate radicals' first-order lowering is counted, from their PBE0 orbitals, or for a free atom from the DFT code's built-in PBE atom."}, "check_against_measurements": "On 30 measured exchange enthalpies (nearly all the mean, per ligand, of replacing all of a centre's halides, methyls or hydrides with HF or water), ωB97M-V is off by a mean of 5 kJ/mol (11%), and passes the marks that were set beforehand. Its changes between like molecules are 19% off, and 58 of the 58 clear ones have the right sign. The other methods' mean errors are PBE0-D3(BJ) 15% on 32, r²SCAN-D4 10% on 32, ωB97M(2) 9.7%, CCSD(T) 7.6%. Cases that the two ωB97M functionals were probably fitted to don't count for those.", "check_of_the_search": "Of 139 random reactions that were searched again, with 2.5 times the effort and other random starts, 0 of 263 species and 2 of 32 saddles came out over 4 kJ/mol lower. The largest fall in a barrier was 41 kJ/mol (13%). The reaction enthalpies moved by a mean of 0.1 kJ/mol (0.04%). That leaves out 1 whose repeat hadn't ended.", "products_less_reactants": {"enthalpy_at_298_K_kJ_per_mol": {"ωB97M-V": -152.3, "PBE0-D3(BJ)": -141.1, "r²SCAN-D4": -157.8, "ωB97M(2)": -150.6, "CCSD(T)": -152.6}, "agreement": "The 5 values agree on its sign. They span 17 kJ/mol, or 11% of ωB97M-V's.", "its_parts_kJ_per_mol": {"ωB97M-V electronic energy": -143.7, "spin–orbit shift": 0.0, "PBE0-D3(BJ) zero-point energy": -10.3, "heating to 298 K": 1.8}, "PBE0-D3(BJ)_entropy_at_298_K_J_per_mol_K": -22, "ωB97M-V_Gibbs_energy_at_1_bar_kJ_per_mol": {"298 K": -146, "500 K": -142, "700 K": -138}, "D3(BJ)_dispersion's_part_of_PBE0's_value_kJ_per_mol": -1.1}, "barrier": {"path": "One step, in the reactant's spin, in which one molecule of the co-reactant binds to the centre, and passes a hydrogen to the leaving ligand's donor atom. No other mechanism was searched, and one may be faster. Any complex of the two reactants isn't calculated here. Where a Lewis acid meets a base such as NH3 or H2O, the barrier from their complex can be higher by 100 kJ/mol or more.", "search": "It's the lowest found in 32 tries with the learned potential OrbMol-v2, refined in PBE0-D3(BJ). Only the potential's own saddle, which lies close by, was followed downhill to both sides.", "check_against_measurements": "This kind of step is unchecked, as the check had no such case. A check on 9 measured activation energies (of β-hydride elimination from alkyls of B, Al and Ga, and of the decay of SiH4, Si2H6 and GeH4) missed its marks, as only 5 gave a saddle in PBE0. With ωB97M-V added for such saddles, 9 of the same cases give one, and ωB97M-V is off by a mean of 10 kJ/mol (6.3%), and most on Si2H6, whose saddle lies under its products. Its changes between like molecules are 83% off, and too few are clear for a verdict.", "from_the_separate_reactants_to_the_saddle_without_tunnelling": {"enthalpy_at_298_K_kJ_per_mol": {"ωB97M-V": 95.5, "PBE0-D3(BJ)": 89.8, "r²SCAN-D4": 81.1, "ωB97M(2)": 101.0, "CCSD(T)": 106.4}, "agreement": "The 5 values agree on its sign. They span 25 kJ/mol, or 26% of ωB97M-V's.", "its_parts_kJ_per_mol": {"ωB97M-V electronic energy": 98.6, "spin–orbit shift": 0.0, "PBE0-D3(BJ) zero-point energy": 3.0, "heating to 298 K": -6.0}, "PBE0-D3(BJ)_entropy_at_298_K_J_per_mol_K": -151, "ωB97M-V_Gibbs_energy_at_1_bar_kJ_per_mol": {"298 K": 140, "500 K": 172, "700 K": 204}, "D3(BJ)_dispersion's_part_of_PBE0's_value_kJ_per_mol": -4.5}, "saddle_in_PBE0-D3(BJ)": {"imaginary_wavenumber_cm⁻¹": 833, "breaking": [{"bond": "F–H", "length_Å": 1.116, "order": 0.39}, {"bond": "Si–H", "length_Å": 1.684, "order": 0.41}], "forming": [{"bond": "H–H", "length_Å": 1.047, "order": 0.33}, {"bond": "Si–F", "length_Å": 2.006, "order": 0.26}], "moving_hydrogen's_intrinsic_charge_e": 0.36, "centre's_intrinsic_charge_e": 1.21, "atoms_Å": "Si 0.000 0.000 0.000; H -0.573 0.704 -1.168; H 0.619 -0.093 1.563; C 2.548 -1.172 0.122; N 1.519 -0.488 -0.617; C 1.829 -0.371 -2.022; H 3.517 -0.671 0.001; H 2.313 -1.194 1.186; H 2.669 -2.209 -0.217; H 2.775 0.165 -2.169; H 1.045 0.179 -2.542; H 1.928 -1.355 -2.499; C -2.483 -1.130 -0.363; N -1.316 -0.985 0.475; C -1.347 -1.853 1.624; H -2.439 -0.437 -1.202; H -3.397 -0.921 0.205; H -2.568 -2.148 -0.766; H -0.483 -1.679 2.265; H -1.342 -2.912 1.332; H -2.250 -1.680 2.221; F 0.036 1.786 0.911; H 0.421 0.935 1.521"}}, "rates": {"method": "Transition-state theory for this one path, with no tunnelling or recrossing, for a free precursor molecule in 100 Pa of the co-reactant. It's capped where the step or its reverse would outrun the collisions of hard spheres 5 Å across. Where the two bind by over about 90 kJ/mol, most of the precursor can be held as their complex, and reacts more slowly than this. It's the forward rate alone, in the high-pressure limit, so a small molecule at a reactor's pressure can be far slower, and a surface far faster. The rates aren't checked against measurements, and an error of 10 kJ/mol changes one 8-fold at 300 °C. The methods share their entropies, whose error can be tenfold too, and isn't in the spread.", "200 °C": {"log10_of_the_rate_per_s": {"ωB97M-V": -8.5, "PBE0-D3(BJ)": -7.9, "r²SCAN-D4": -6.9, "ωB97M(2)": -9.1, "CCSD(T)": -9.7}, "spread_across_methods_in_powers_of_ten": 2.8, "in_ωB97M-V": {"set_by": "the saddle", "ΔH_kJ_per_mol": 94, "log10_of_the_prefactor_of_exp(−ΔH/RT)_per_s": 1.8}}, "300 °C": {"log10_of_the_rate_per_s": {"ωB97M-V": -6.7, "PBE0-D3(BJ)": -6.2, "r²SCAN-D4": -5.4, "ωB97M(2)": -7.2, "CCSD(T)": -7.7}, "spread_across_methods_in_powers_of_ten": 2.3, "in_ωB97M-V": {"set_by": "the saddle", "ΔH_kJ_per_mol": 93, "log10_of_the_prefactor_of_exp(−ΔH/RT)_per_s": 1.8}}, "400 °C": {"log10_of_the_rate_per_s": {"ωB97M-V": -5.4, "PBE0-D3(BJ)": -4.9, "r²SCAN-D4": -4.2, "ωB97M(2)": -5.8, "CCSD(T)": -6.2}, "spread_across_methods_in_powers_of_ten": 2.0, "in_ωB97M-V": {"set_by": "the saddle", "ΔH_kJ_per_mol": 93, "log10_of_the_prefactor_of_exp(−ΔH/RT)_per_s": 1.9}}}, "species": [{"species": "SiH2(NMe2)2", "name": "bis(dimethylamino)silane", "formula": "C4H14N2Si", "spin": "singlet", "starts_relaxed": {"by the learned potential": 32, "by DFT, until clearly higher": 2}, "in_PBE0-D3(BJ)": {"bonds_to_the_centre": [{"ligand": "H", "count": 2, "distances_Å": {"Si–H": 1.493}, "bond_order": 0.88, "relaxed_force_constant_N_per_m": 268, "ligand's_intrinsic_charge_e": -0.18}, {"ligand": "NMe2", "count": 2, "distances_Å": {"Si–N": 1.713}, "bond_order": 0.87, "relaxed_force_constant_N_per_m": 427, "ligand's_intrinsic_charge_e": -0.35}], "angles_degrees": {"H–Si–H": [109], "H–Si–N": [103, 116], "N–Si–N": [110]}, "centre's_charge_e": {"intrinsic": 1.05, "Bader": 2.95}, "dipole_moment_D": 0.87, "highest_filled_level_eV": -6.24, "orbital_gap_eV": 6.02, "zero_point_energy_kJ_per_mol": 479.2, "entropy_at_298_K_J_per_mol_K": 412, "strongest_harmonic_infrared_bands_[cm⁻¹,km/mol]": [[916, 303], [1028, 189], [2161, 188], [2984, 393], [3022, 185]], "atoms_Å": "Si 0.000 0.000 0.000; H -1.161 -0.906 -0.244; H -0.040 1.107 -1.000; C 2.685 -0.578 0.168; N 1.348 -1.052 -0.088; C 1.298 -2.361 -0.685; H 2.652 0.399 0.652; H 3.223 -1.263 0.835; H 3.275 -0.484 -0.754; H 1.792 -3.102 -0.045; H 0.263 -2.674 -0.826; H 1.795 -2.391 -1.665; C -0.369 2.203 1.655; N 0.015 0.824 1.501; C 0.128 0.107 2.746; H 0.354 2.742 2.279; H -0.408 2.696 0.683; H -1.355 2.310 2.127; H 0.457 -0.917 2.563; H -0.825 0.070 3.291; H 0.866 0.581 3.406"}}, {"species": "HF", "name": "hydrogen fluoride", "formula": "HF", "smiles": "F", "spin": "singlet"}, {"species": "SiHF(NMe2)2", "name": "bis(dimethylamino)fluorosilane", "formula": "C4H13FN2Si", "spin": "singlet", "starts_relaxed": {"by the learned potential": 32, "by DFT, until clearly higher": 1}, "in_PBE0-D3(BJ)": {"bonds_to_the_centre": [{"ligand": "H", "count": 1, "distances_Å": {"Si–H": 1.482}, "bond_order": 0.85, "relaxed_force_constant_N_per_m": 283, "ligand's_intrinsic_charge_e": -0.2}, {"ligand": "F", "count": 1, "distances_Å": {"Si–F": 1.607}, "bond_order": 0.62, "relaxed_force_constant_N_per_m": 479, "ligand's_intrinsic_charge_e": -0.57}, {"ligand": "NMe2", "count": 2, "distances_Å": {"Si–N": 1.702}, "bond_order": 0.86, "relaxed_force_constant_N_per_m": 458, "ligand's_intrinsic_charge_e": -0.35}], "angles_degrees": {"F–Si–H": [105], "F–Si–N": [104, 115], "H–Si–N": [106, 118], "N–Si–N": [109]}, "centre's_charge_e": {"intrinsic": 1.46, "Bader": 3.1}, "dipole_moment_D": 1.95, "highest_filled_level_eV": -6.52, "orbital_gap_eV": 6.29, "zero_point_energy_kJ_per_mol": 467.4, "entropy_at_298_K_J_per_mol_K": 433, "strongest_harmonic_infrared_bands_[cm⁻¹,km/mol]": [[898, 179], [1035, 286], [1242, 163], [2993, 270], [3033, 174]], "atoms_Å": "Si 0.000 0.000 0.000; H -0.435 -1.255 -0.657; F -1.001 1.122 -0.569; C -1.324 0.656 2.352; N -0.162 0.113 1.690; C 0.724 -0.601 2.576; H -1.954 1.191 1.644; H -1.026 1.361 3.138; H -1.927 -0.130 2.826; H 1.583 -0.989 2.027; H 0.221 -1.447 3.064; H 1.101 0.059 3.368; C 2.473 1.209 0.171; N 1.629 0.203 -0.427; C 2.217 -0.446 -1.572; H 3.420 0.773 0.511; H 2.713 2.011 -0.538; H 1.976 1.655 1.033; H 3.157 -0.942 -1.301; H 1.541 -1.204 -1.970; H 2.438 0.267 -2.377"}}, {"species": "H2", "name": "hydrogen", "formula": "H2", "smiles": "[H][H]", "spin": "singlet"}], "run_times": ["search over shapes, conformers and spins, with the learned potential OrbMol-v2, 4 runs (2 to 21 atoms): 10 to 83 s each on 4 vCPUs (AMD EPYC).", "PBE0-D3(BJ) relaxations and vibrations, in the DFT code, 2 runs (21 atoms): 51 to 66 s each on 8 vCPUs (AMD EPYC).", "single points in four functionals, with PBE0's charges and bond orders, in the DFT code, 3 runs (21 to 23 atoms): 58 to 120 s each on 8 vCPUs (AMD EPYC).", "PBE0-D3(BJ) relaxations and vibrations, in the DFT code, 2 runs (2 atoms): 3 to 4 s each on 4 vCPUs (AMD EPYC).", "single points in four functionals, with PBE0's charges and bond orders, in the DFT code, 2 runs (2 atoms): 9 to 10 s each on 4 vCPUs (AMD EPYC).", "CCSD(T) in a triple-zeta basis, and MP2 in a quadruple-zeta one, in the DFT code, 2 runs (21 atoms): 184 to 283 s each on 16 vCPUs (AMD EPYC).", "CCSD(T) in a triple-zeta basis, and MP2 in a quadruple-zeta one, in the DFT code, 2 runs (2 atoms): 3 s each on 4 vCPUs (AMD EPYC).", "search for the saddle point, with the learned potential OrbMol-v2 (23 atoms): 446 s on 4 vCPUs (AMD EPYC).", "PBE0-D3(BJ) saddle search and vibrations, in the DFT code (23 atoms): 100 s on 8 vCPUs (AMD EPYC).", "CCSD(T) in a triple-zeta basis, and MP2 in a quadruple-zeta one, in the DFT code (23 atoms): 379 s on 32 vCPUs (AMD EPYC)."]}